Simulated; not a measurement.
{"material": "P6₃/mmc Ta₂GaC(0001) on Cmc2₁ WP₂(010)", "family": "joints between two conductors", "design": {"substrate": "WP2", "film": "Ta2GaC", "fit": 1}, "method": "One abrupt interface between two stoichiometric slabs in vacuum, at 0 K, with the film strained to the substrate. Indices are on the axes of each space group's standard setting. Each crystal was relaxed beforehand in r²SCAN+rVV10 in VASP. The learned potential PET-MAD ranked its faces and endings, and with D3 chose the arrangement, and but for magnetic metals and some other magnets set the film's thinning and inner displacements and each slab's far face, which DFT holds as they are. r²SCAN+rVV10 in our DFT code (PAW, 480 eV, dipole correction) relaxed up to 6 Å on each side of the interface, and the same atoms of each slab alone, for up to three pairs of endings. The values are those of the pair with the highest work of separation less the cost of its two cuts, which is the potential's less what the bare slabs gain in DFT.", "check_against_measurements": {"summary": "The works were compared with published values for 30 pairs. The 6 pairs of solid elements, whose values rest on estimated surface energies, were 0.27 J/m² off (root mean square), but the 24 of a metal on a carbide, nitride or boride, mostly measured as liquid drops and then raised by 28% (the median by which the solid metals' calculated surface energies exceed their liquids' measured surface tensions), were 1.3 J/m² too high on average, and their differences hardly beat predicting none (1.15 against 1.26 J/m²). The work functions of 41 faces, nearly all of elements, were 0.31 eV off, and 0.11 eV too low on average. Works between other compounds, and the distance, are unchecked. About a fifth of the library was added after this comparison: most of its magnets, ordered alloys and semimetals, every crystal of over 24 atoms, and those with Pr, Nd or a noble gas.", "properties": {"work of separation": {"bar": "missed, with an error in a change of 1.18 J/m², against a bar of 0.45 and 1.44 for predicting no change", "least_change_taken_as_resolved": "1.45 J/m²"}, "contact potential": {"bar": "missed, with an error in a change of 0.41 eV, against a bar of 0.30 and 0.82 for predicting no change", "least_change_taken_as_resolved": "0.45 eV"}}}, "warnings": ["Nothing tests how far the two crystals would react in time, or whether this interface could be grown. Other faces, endings or oxygen contents can give very different values."], "substrate": {"formula": "WP2", "space_group": "Cmc2_1", "lattice_lengths_A": [3.172, 11.144, 4.972], "face": "(010)", "cells_in_the_ending": 1, "outer_planes_before_relaxing": "P, WP at 1.3 Å", "on_the_relaxed_bare_face": "each element's outermost atom lies at a depth of 0.0 Å for P and 1.4 Å for W", "bare_work_function_eV": 5.05}, "film": {"formula": "Ta2GaC", "space_group": "P6_3/mmc", "lattice_lengths_A": [3.097, 3.097, 13.534], "face": "(0001)", "cells_in_the_ending": 1, "outer_planes_before_relaxing": "Ta, C at 1.2 Å, Ta at 2.5 Å", "on_the_relaxed_bare_face": "each element's outermost atom lies at a depth of 0.0 Å for Ta, 1.2 Å for C and 4.7 Å for Ga", "note": "The lattice lengths are the unstrained crystal's, and the bare levels the strained film's.", "bare_work_function_eV": 5.18}, "fit": "10 cells of Ta₂GaC(0001) on 5 of WP₂(010), with [14-50] along [201], in 78.8 Å² and 170 atoms; the film is strained by −1.2% and −3.9% in the plane and +2.3% along its normal", "values": {"work_of_separation_J_per_m2": 3.4, "shortest_distance_across_A": 2.36, "contact_potential_eV": 0.13}, "standard_errors": {}, "definitions": {"work_of_separation_J_per_m2": "The energy to part the interface into two relaxed slabs, with the film still strained.", "shortest_distance_across_A": "The shortest distance between an atom of the substrate and one of the film.", "contact_potential_eV": "The film's work function less the substrate's, on the bare faces that join."}, "search": ["the learned potential PET-MAD, with D3's dispersion, relaxed 32 placings of 2 pairs of endings, and has a work of separation of 3.63 J/m² for this one", "WP₂ ends, before relaxing and in one cell of its face, in P, WP at 1.3 Å", "Ta₂GaC ends, before relaxing and in one cell of its face, in Ta, C at 1.2 Å, Ta at 2.5 Å"], "other_endings": [], "bonding": "shortest distance across 2.36 Å (Ta–P, the film's atom first); contacts within 1.17 times their covalent radii and 0.7 Å of both atoms' shortest: Ta–P 16.5 per nm² at 2.36–3.04 Å, Ta–W 6.3 per nm² at 3.17–3.49 Å", "structure": {"cell_A": [[-6.343, 4.972, 0.0], [-3.172, -9.944, 0.0], [0.0, 0.0, 43.2]], "symbols": "P W P P W P P W P P W P P W P P W P P W P P W P P W P P W P P W P P W P P W P P W P P W P P W P P W P P W P P W P P W P P W P P W P P W P P W P P W P P W P P W P P W P P W P P W P Ga Ta C Ta Ga Ta C Ta Ga Ta C Ta Ga Ta C Ta Ga Ta C Ta Ga Ta C Ta Ga Ta C Ta Ga Ta C Ta Ga Ta C Ta Ga Ta C Ta Ga Ta C Ta Ga Ta C Ta Ga Ta C Ta Ga Ta C Ta Ga Ta C Ta Ga Ta C Ta Ga Ta C Ta Ga Ta C Ta Ga Ta C Ta Ga Ta C Ta", "substrate_atoms": 90, "positions_from_the_learned_potential_A": [[-4.75, -1.18, 6.97], [-6.34, -2.47, 8.38], [-4.75, -4.41, 8.34], [-4.75, -1.89, 10.11], [-3.17, -0.0, 10.28], [-4.76, -3.51, 11.51], [-3.17, -0.99, 12.6], [-4.76, -2.49, 13.8], [-3.17, -4.39, 14.07], [-3.17, -1.9, 15.62], [-4.76, -0.0, 15.88], [-3.17, -3.48, 17.08], [-4.78, -1.04, 18.14], [-6.36, -2.49, 19.38], [-4.77, -4.4, 19.64], [-4.79, -1.87, 21.19], [-3.18, -0.07, 21.24], [-4.83, -3.51, 22.63], [-7.93, -6.16, 6.97], [-6.34, 2.5, 8.38], [-4.75, 0.56, 8.34], [-4.75, 3.08, 10.11], [-6.34, -4.97, 10.28], [-4.76, 1.46, 11.51], [-6.34, -5.96, 12.6], [-4.76, 2.48, 13.8], [-3.17, 0.58, 14.07], [-6.34, -6.88, 15.62], [-7.93, -4.98, 15.88], [-3.17, 1.49, 17.08], [-7.92, -6.0, 18.17], [-6.32, 2.49, 19.41], [-4.78, 0.59, 19.54], [-4.73, 3.05, 21.35], [-6.35, -5.01, 21.41], [-4.69, 1.1, 22.68], [-1.58, -1.18, 6.97], [-3.17, -2.47, 8.38], [-1.58, -4.41, 8.34], [-1.58, -1.89, 10.11], [-9.51, -4.97, 10.28], [-1.58, -3.51, 11.51], [-6.34, 3.98, 12.6], [-1.59, -2.49, 13.8], [-6.34, 0.58, 14.07], [-6.34, 3.07, 15.62], [-1.59, -0.0, 15.88], [-6.34, 1.49, 17.08], [-1.58, -1.04, 18.16], [-3.18, -2.5, 19.38], [-1.63, -4.37, 19.62], [-1.54, -1.84, 21.24], [-9.46, -5.0, 21.34], [-1.52, -3.49, 22.61], [-4.75, -6.16, 6.97], [-6.34, -7.44, 8.38], [-1.58, 0.56, 8.34], [-4.75, -6.86, 10.11], [-3.17, -4.97, 10.28], [-4.76, -8.49, 11.51], [-3.17, -5.96, 12.6], [-4.76, -7.46, 13.8], [-3.17, -9.36, 14.07], [-3.17, -6.88, 15.62], [-4.76, -4.98, 15.88], [-3.17, -8.45, 17.08], [-4.76, -5.99, 18.18], [-3.18, 2.49, 19.41], [-1.55, 0.59, 19.55], [-4.75, -6.86, 21.27], [-3.21, -4.95, 21.49], [-4.8, -8.65, 22.46], [-7.93, -1.18, 6.97], [-3.17, -7.44, 8.38], [-7.93, -4.41, 8.34], [-7.92, -1.89, 10.11], [-6.34, -0.0, 10.28], [-7.93, -3.51, 11.51], [-6.34, -0.99, 12.6], [-7.93, -2.49, 13.8], [-6.34, -4.39, 14.07], [-6.34, -1.9, 15.62], [-7.93, -0.0, 15.88], [-6.34, -3.48, 17.08], [-7.94, -1.01, 18.18], [-3.17, -7.45, 19.39], [-7.91, -4.39, 19.58], [-7.97, -1.78, 21.25], [-6.37, -0.01, 21.34], [-7.93, -3.48, 22.49], [-4.2, -2.12, 36.23], [-5.89, -2.45, 34.05], [-4.73, -3.77, 32.77], [-4.21, -2.11, 31.48], [-5.92, -2.44, 29.29], [-4.19, -2.1, 27.09], [-4.76, -3.78, 25.85], [-5.9, -2.44, 24.59], [-7.05, -1.13, 36.23], [-2.4, -6.43, 34.05], [-7.59, -2.78, 32.77], [-7.06, -1.12, 31.48], [-2.44, -6.41, 29.29], [-7.06, -1.09, 27.09], [-7.59, -2.78, 25.85], [-2.39, -6.44, 24.5], [-4.83, 0.86, 36.23], [-6.52, 0.53, 34.05], [-5.37, -0.79, 32.77], [-4.84, 0.87, 31.48], [-6.56, 0.55, 29.29], [-4.86, 0.87, 27.11], [-5.33, -0.79, 25.8], [-6.46, 0.53, 24.48], [-5.79, -7.1, 36.23], [-4.3, 2.52, 34.05], [-3.15, 1.2, 32.77], [-5.8, -7.08, 31.48], [-4.34, 2.54, 29.29], [-5.8, -7.07, 27.14], [-3.17, 1.19, 25.85], [-4.28, 2.59, 24.6], [-3.57, -5.11, 36.23], [-5.25, -5.43, 34.05], [-4.1, -6.75, 32.77], [-3.58, -5.1, 31.48], [-5.29, -5.42, 29.29], [-3.56, -5.07, 27.1], [-4.07, -6.7, 25.86], [-5.24, -5.44, 24.53], [-1.35, -3.12, 36.23], [-3.03, -3.45, 34.05], [-1.88, -4.77, 32.77], [-1.36, -3.11, 31.48], [-3.07, -3.43, 29.29], [-1.36, -3.11, 27.07], [-1.86, -4.79, 25.78], [-3.06, -3.5, 24.53], [-5.47, 3.84, 36.23], [-0.81, -1.46, 34.05], [-6.0, 2.2, 32.77], [-5.48, 3.86, 31.48], [-0.85, -1.44, 29.29], [-5.49, 3.83, 27.13], [-6.0, 2.2, 25.78], [-0.82, -1.45, 24.48], [-6.42, -4.11, 36.23], [-8.11, -4.44, 34.05], [-6.95, -5.76, 32.77], [-6.43, -4.1, 31.48], [-8.14, -4.42, 29.29], [-6.43, -4.08, 27.14], [-6.92, -5.73, 25.9], [-8.11, -4.49, 24.62], [-1.98, -0.13, 36.23], [-3.67, -0.46, 34.05], [-2.51, -1.78, 32.77], [-1.99, -0.12, 31.48], [-3.7, -0.45, 29.29], [-2.0, -0.16, 27.13], [-2.5, -1.8, 25.78], [-3.62, -0.44, 24.51], [-2.93, -8.09, 36.23], [-4.62, -8.42, 34.05], [-0.29, 0.21, 32.77], [-2.94, -8.08, 31.48], [-4.66, -8.4, 29.29], [-2.92, -8.06, 27.15], [-0.29, 0.17, 25.88], [-4.6, -8.39, 24.78]], "relaxed_positions_A": [[-4.75, -1.18, 6.97], [-6.34, -2.47, 8.38], [-4.75, -4.41, 8.34], [-4.75, -1.89, 10.11], [-3.17, -0.0, 10.28], [-4.76, -3.51, 11.51], [-3.17, -0.99, 12.6], [-4.76, -2.49, 13.8], [-3.17, -4.39, 14.07], [-3.17, -1.9, 15.62], [-4.76, -0.0, 15.88], [-3.17, -3.48, 17.08], [-4.76, -1.04, 18.15], [-6.35, -2.51, 19.39], [-4.76, -4.42, 19.65], [-4.77, -1.92, 21.18], [-3.17, -0.08, 21.28], [-4.87, -3.5, 22.63], [-7.93, -6.16, 6.97], [-6.34, 2.5, 8.38], [-4.75, 0.56, 8.34], [-4.75, 3.08, 10.11], [-6.34, -4.97, 10.28], [-4.76, 1.46, 11.51], [-6.34, -5.96, 12.6], [-4.76, 2.48, 13.8], [-3.17, 0.58, 14.07], [-6.34, -6.88, 15.62], [-7.93, -4.98, 15.88], [-3.17, 1.49, 17.08], [-7.93, -6.0, 18.18], [-6.32, 2.47, 19.42], [-4.77, 0.56, 19.59], [-4.72, 3.0, 21.33], [-6.38, -5.02, 21.41], [-4.68, 1.17, 22.68], [-1.58, -1.18, 6.97], [-3.17, -2.47, 8.38], [-1.58, -4.41, 8.34], [-1.58, -1.89, 10.11], [-9.51, -4.97, 10.28], [-1.58, -3.51, 11.51], [-6.34, 3.98, 12.6], [-1.59, -2.49, 13.8], [-6.34, 0.58, 14.07], [-6.34, 3.07, 15.62], [-1.59, -0.0, 15.88], [-6.34, 1.49, 17.08], [-1.57, -1.03, 18.17], [-3.16, -2.51, 19.39], [-1.61, -4.4, 19.64], [-1.53, -1.87, 21.23], [-9.47, -5.01, 21.4], [-1.53, -3.5, 22.59], [-4.75, -6.16, 6.97], [-6.34, -7.44, 8.38], [-1.58, 0.56, 8.34], [-4.75, -6.86, 10.11], [-3.17, -4.97, 10.28], [-4.76, -8.49, 11.51], [-3.17, -5.96, 12.6], [-4.76, -7.46, 13.8], [-3.17, -9.36, 14.07], [-3.17, -6.88, 15.62], [-4.76, -4.98, 15.88], [-3.17, -8.45, 17.08], [-4.76, -5.98, 18.17], [-3.18, 2.47, 19.41], [-1.54, 0.57, 19.58], [-4.76, -6.85, 21.23], [-3.2, -4.95, 21.48], [-4.81, -8.57, 22.43], [-7.93, -1.18, 6.97], [-3.17, -7.44, 8.38], [-7.93, -4.41, 8.34], [-7.92, -1.89, 10.11], [-6.34, -0.0, 10.28], [-7.93, -3.51, 11.51], [-6.34, -0.99, 12.6], [-7.93, -2.49, 13.8], [-6.34, -4.39, 14.07], [-6.34, -1.9, 15.62], [-7.93, -0.0, 15.88], [-6.34, -3.48, 17.08], [-7.93, -1.0, 18.17], [-3.18, -7.46, 19.38], [-7.94, -4.41, 19.62], [-7.98, -1.81, 21.18], [-6.35, -0.03, 21.39], [-7.87, -3.42, 22.49], [-4.2, -2.06, 36.24], [-5.89, -2.39, 34.06], [-4.73, -3.71, 32.78], [-4.21, -2.05, 31.49], [-5.92, -2.37, 29.31], [-4.21, -2.05, 27.08], [-4.76, -3.72, 25.83], [-5.92, -2.38, 24.58], [-7.06, -1.07, 36.24], [-2.4, -6.37, 34.06], [-7.59, -2.71, 32.78], [-7.07, -1.05, 31.49], [-2.44, -6.35, 29.31], [-7.07, -1.03, 27.08], [-7.6, -2.73, 25.83], [-2.4, -6.39, 24.53], [-4.84, 0.92, 36.24], [-6.52, 0.6, 34.06], [-5.37, -0.72, 32.78], [-4.84, 0.94, 31.49], [-6.56, 0.61, 29.31], [-4.87, 0.93, 27.11], [-5.36, -0.73, 25.81], [-6.48, 0.6, 24.49], [-5.79, -7.03, 36.24], [-4.3, 2.58, 34.06], [-3.15, 1.26, 32.78], [-5.8, -7.02, 31.49], [-4.34, 2.6, 29.31], [-5.79, -7.01, 27.13], [-3.18, 1.25, 25.84], [-4.31, 2.63, 24.63], [-3.57, -5.04, 36.24], [-5.25, -5.37, 34.06], [-4.1, -6.69, 32.78], [-3.58, -5.03, 31.49], [-5.29, -5.36, 29.31], [-3.57, -5.01, 27.1], [-4.08, -6.66, 25.86], [-5.23, -5.37, 24.52], [-1.35, -3.05, 36.24], [-3.03, -3.38, 34.06], [-1.88, -4.7, 32.78], [-1.36, -3.04, 31.49], [-3.07, -3.37, 29.31], [-1.37, -3.05, 27.07], [-1.88, -4.72, 25.77], [-3.07, -3.41, 24.53], [-5.47, 3.91, 36.24], [-0.81, -1.39, 34.06], [-6.0, 2.26, 32.78], [-5.48, 3.92, 31.49], [-0.85, -1.38, 29.31], [-5.49, 3.89, 27.12], [-6.02, 2.27, 25.81], [-0.82, -1.38, 24.49], [-6.42, -4.05, 36.24], [-8.11, -4.38, 34.06], [-6.95, -5.7, 32.78], [-6.43, -4.04, 31.49], [-8.14, -4.36, 29.31], [-6.44, -4.03, 27.11], [-6.92, -5.68, 25.87], [-8.13, -4.45, 24.6], [-1.98, -0.07, 36.24], [-3.67, -0.4, 34.06], [-2.51, -1.72, 32.78], [-1.99, -0.06, 31.49], [-3.7, -0.38, 29.31], [-2.02, -0.1, 27.12], [-2.52, -1.73, 25.78], [-3.67, -0.39, 24.52], [-2.93, -8.03, 36.24], [-4.62, -8.35, 34.06], [-0.29, 0.27, 32.78], [-2.94, -8.02, 31.49], [-4.66, -8.34, 29.31], [-2.92, -8.02, 27.13], [-0.3, 0.23, 25.88], [-4.6, -8.35, 24.77]], "largest_force_eV_per_A": 0.05}, "run_times": ["structure search with the learned potential PET-MAD and D3 (170 atoms): 283 s on 16 vCPUs (AMD EPYC).", "r²SCAN+rVV10 relaxation of a slab in our DFT code, 3 runs (80 to 170 atoms): 74 to 534 s each on 16 vCPUs (Intel Xeon).", "r²SCAN+rVV10 single point of a slab in our DFT code, 3 runs (80 to 170 atoms): 113 to 620 s each on 16 vCPUs (Intel Xeon)."]}